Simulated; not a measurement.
{"formula": "MgZrAl", "space_group": "P-62m", "property": "Bader charges", "method": {"name": "r²SCAN, with Bader's analysis of the density", "program": "our DFT code", "known_error": "In our tests on over 100 crystals, our DFT code's and VASP's mean charges of an element differed by 0.01 e in the median, and by about 0.3 e at most, in perchlorates, where our DFT code's match a calculation with all the electrons."}, "notes": ["Sites are numbered by element in the order of the structure's list, and are given only where an element's atoms differ by 0.05 e or more.", "A Bader charge is not an oxidation state: in a salt it's usually smaller, and in an alloy it also counts how the atoms share the space.", "Our own script averages the atoms' charges, and gives any maximum of the density on a bond between two like atoms of a non-metal or metalloid to those atoms.", "Electrons between the atoms, as in an electride, count as an atom's unless the density has a maximum there."], "structure": {"cell": {"a": 7.896, "c": 3.313}, "sites": [["Mg", "3f", 0.286, 0, 0], ["Zr", "3g", 0.6196, 0, 0.5], ["Al", "1b", 0, 0, 0.5], ["Al", "2c", "1/3", "2/3", 0]], "relaxed_in": "r²SCAN", "starting_structure": "a calculated one from the Alexandria database"}, "values": {"mean_charges_e": {"Mg": 1.47, "Zr": 0.59, "Al": -2.06}, "charges_of_unlike_sites_e": {"Al1": -2.3, "Al2": -1.94}, "mean_basin_volumes_Å3": {"Mg": 6.5, "Zr": 21.5, "Al": 31.6}}, "ground_state": {"method": "r²SCAN", "program": "our DFT code", "energy_above_hull_meV_per_atom": 113, "magnetic_order": "none"}, "run_times": {"this_property": ["Our DFT code, r²SCAN single point with Bader charges (9 atoms, 735 k-points): 17 s on 4 vCPUs (AMD EPYC)."]}}